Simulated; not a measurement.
{"formula": "ZnAl2Se2S2", "space_group": "Pm", "property": "orbital make-up of the electronic states", "method": {"name": "r²SCAN, with Löwdin's projections of the states", "program": "our DFT code", "known_error": "In our tests on 61 crystals, our DFT code and VASP agreed within 0.05 eV on a centre and 1 point on a share nine times in ten, but another choice of orbitals often changes a share by 10 to 60% of itself, and typically moves a centre by 0.1 eV, or by 0.3 for an early metal's d and 0.7 for a metal's p."}, "notes": ["Our DFT code projects the states on free atoms' orbitals, made orthogonal by Löwdin's method, and our own script averages over energy, so counts and shares are approximate.", "A shell's centre is the mean energy of the middle 80% of its filled states, over all its element's atoms, and its marks are the means around their 10% and 90% points. Its count includes its share of the bonds, so a formally empty shell has one too.", "In our tests against measurement (in arXiv:1505.05245 and arXiv:2007.11150), r²SCAN put the d states of Zn and Cd 1.6 to 3.2 eV too high.", "Energies are from the valence-band top, and states are counted down to −17 eV. A shell may have gaps between its marks, so its centre is a mean and needn't be a level. Weight in a distant band can pull a mark far out, and the centre too.", "The shares of the highest filled and the lowest empty state are means over any states that are degenerate with them. Those within 0.3 eV can differ, since a flatter band nearby can outweigh that state.", "These states are calculated without spin–orbit coupling, which would split Se 4p.", "The remaining notes are on the crystal's structure and ground state.", "The gap in r²SCAN is typically 20 to 30% too narrow, by our tests."], "caution": "Some of these results are doubtful; see the notes after them.", "structure": {"cell": {"a": 6.276, "b": 3.763, "c": 6.833, "beta": 90.42}, "sites": [["Zn", "1a", 0, 0, 0], ["Al", "1b", 0.0112, 0.5, 0.482], ["Al", "1b", 0.4484, 0.5, 0.8019], ["Se", "1a", 0.8435, 0, 0.323], ["Se", "1b", 0.8463, 0.5, 0.8101], ["S", "1a", 0.3686, 0, 0.982], ["S", "1b", 0.3583, 0.5, 0.4942]], "relaxed_in": "r²SCAN", "starting_structure": "a calculated one from the Materials Project"}, "values": {"filled_shells": {"Zn 3d": {"electrons_per_atom": 10.0, "centre_eV": -6.89, "lower_mark_eV": -7.0, "upper_mark_eV": -6.3}, "Al 3p": {"electrons_per_atom": 1.6, "centre_eV": null, "lower_mark_eV": null, "upper_mark_eV": -2.0}, "Se 4p": {"electrons_per_atom": 4.8, "centre_eV": -2.92, "lower_mark_eV": -5.7, "upper_mark_eV": -1.2}, "S 3p": {"electrons_per_atom": 4.8, "centre_eV": -2.59, "lower_mark_eV": -5.3, "upper_mark_eV": -0.7}}, "shares_within_0.3_eV_of_the_valence_band_top_percent": {"S 3p": 89, "Se 4p": 6, "Al 3p": 3, "the rest": 2}, "shares_within_0.3_eV_of_the_conduction_band_bottom_percent": {"Al 3p": 27, "Se 4p": 5, "S 3p": 5, "the rest": 63}, "shares_of_the_highest_filled_state_percent": {"S 3p": 88, "Se 4p": 8, "Al 3p": 3, "the rest": 2}, "shares_of_the_lowest_empty_state_percent": {"Se 4p": 6, "Al 3p": 5, "S 3p": 3, "the rest": 85}}, "ground_state": {"method": "r²SCAN", "program": "our DFT code", "energy_above_hull_meV_per_atom": 60, "magnetic_order": "none"}, "notes_on_the_results": {"notes": ["Part of Al 3p lies far down, among the s bands, which pull its lower mark down to −13.3 eV, and can pull its centre too, which comes out at −6.37 eV, so neither is given as a value.", "The rest of the states lies in shells that aren't named, such as most elements' outer s, or in no orbital, as between the atoms. At the conduction-band bottom it is so large that the named shells are a poor description. Most metals' empty p shells aren't projected on, so their neighbours' counts and shares take in part of that weight.", "The remaining notes are on the crystal's structure and ground state.", "Another structure of this formula, one from the Materials Project in space group C2, lies 51 meV per atom below the crystal."]}, "run_times": {"this_property": ["Our DFT code, r²SCAN single point with density of states (7 atoms, 112 k-points, 1,080-point k-mesh for the density of states): 22 s on 16 vCPUs (AMD EPYC)."]}}